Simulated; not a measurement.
{"material": "AlN with O on 6.25% of the anion sites and compensating vacancies on 2.08% of the cation sites, stress-free", "series": ["Wurtzites with 3 O on anion sites and 1 cation vacancy, in a cell of 48 formula units, stress-free: the host changes", "AlN with 3n O on anion sites and n cation vacancies, in a cell of 48 formula units, stress-free: the number n changes"], "method": "Plane-wave PAW DFT in our DFT code, with static nuclei, in a neutral periodic cell of 48 formula units, Al47N45O3. Structures were searched with the learned potential PET-MAD, which also proposed the steps, and relaxed on r²SCAN+rVV10's forces at the k-point (¼, ¼, ¼). Values in r²SCAN, PBEsol and LDA are each relaxed again in that functional, on its own lattice, and HSE06's are single points on the r²SCAN+rVV10 structures. Energies, gaps and charges are taken on four k-points that include Γ, after a search for lower electronic states, which also tries spin in the main method, and in the others if the gap is narrow. A gap is between the last filled and the first empty level there, a defect's included. The smooth cutoff is centred at 570 eV, or 510 eV in HSE06. The cell's size and c/a are free, and it keeps its hexagonal or cubic shape. Coordinations are Hoppe's effective ones, with their weighted bond lengths. PET-MAD tried each compensating vacancy or guest anion on each site in turn, separately in each stress-free phase. The layered structure is the wurtzite's own cell, relaxed with each column's mean buckling held at zero, so it needn't be a minimum. Two cells' levels are lined up by the mean electrostatic potential at their N atoms. There is no vibrational, surface or interface energy.", "known_errors": ["The checks against measurements give mean differences, for r²SCAN+rVV10 unless another method is named. Our marks were set beforehand. A value's is in brackets, and changes between compositions or stresses have to be within 50% of their size, with 80% going the right way.", "The lattice constant a, against AlScN and GaScN films: 0.8% off on 13 values (mark 1%); the changes are 31% off; 9 of 9 go the right way. This met our marks.", "The ratio c/a, against AlScN, AlBN, GaScN and ZnMgO films: 0.9% off on 20 values (mark 1.5%); the changes are 33% off; 12 of 12 go the right way. This met our marks.", "The HSE06 gap, against AlScN, AlBN, AlYN and ZnMgO films: 12% off on 13 values (mark 10%); the changes are 39% off; 7 of 8 go the right way. This missed our marks.", "The dopant's share past which rock salt is lower than wurtzite, against where it first appears in films: 33% off on 4 values (mark 25%). This missed our marks. It's 49% against 35 to 40% in AlScN, 37% against 58% in ZnMgO, and 19% against 30% in AlCrN.", "Other dopants weren't checked, nor the effects of vacancies or strain.", "VASP's r²SCAN+rVV10 differs by 1% on 7 energies (of 339 meV per formula unit on average).", "In undoped crystals, on 33 energies (of 350 meV per formula unit on average), the differences from the RPA are 3% for r²SCAN+rVV10, 5% for r²SCAN, 9% for PBEsol, 6% for LDA and 4% for HSE06.", "A doped cell's stress-free phases are searched twice, the second time harder. So a lower form may remain.", "Another quasi-random arrangement of the dopants changed 36 energies between phases by 5% on average, and 27 meV per formula unit at most."], "energy_over_the_wurtzite_phase_meV_per_formula_unit": {"layered hexagonal (held flat)": {"r²SCAN+rVV10": 198.4, "r²SCAN": 208.6, "PBEsol": 166.6, "LDA": 162.2, "HSE06": 197.6, "methods_agree_on_the_sign": "yes"}, "rock salt": {"r²SCAN+rVV10": 289.2, "r²SCAN": 330.5, "PBEsol": 201.4, "LDA": 185.1, "HSE06": 283.3, "methods_agree_on_the_sign": "yes"}, "zinc blende": {"r²SCAN+rVV10": 51.0, "r²SCAN": 51.5, "PBEsol": 47.7, "LDA": 48.3, "HSE06": 55.6, "methods_agree_on_the_sign": "yes"}}, "lowest_of_these": {"r²SCAN+rVV10": "wurtzite", "r²SCAN": "wurtzite", "PBEsol": "wurtzite", "LDA": "wurtzite", "HSE06": "wurtzite"}, "changes": {"from": "AlN, stress-free", "the layered hexagonal (held flat) phase's energy over the wurtzite phase's, in meV per formula unit": {"r²SCAN+rVV10": -19.0, "r²SCAN": -18.8, "PBEsol": -18.1, "LDA": -19.0, "HSE06": -18.3, "methods_agree_on_the_sign": "yes"}, "the rock salt phase's energy over the wurtzite phase's, in meV per formula unit": {"r²SCAN+rVV10": -11.7, "r²SCAN": -11.7, "PBEsol": -7.3, "LDA": -8.9, "HSE06": -7.1, "methods_agree_on_the_sign": "yes"}, "the zinc blende phase's energy over the wurtzite phase's, in meV per formula unit": {"r²SCAN+rVV10": 3.1, "r²SCAN": 3.2, "PBEsol": 3.2, "LDA": 3.2, "HSE06": 3.3, "methods_agree_on_the_sign": "yes"}, "the wurtzite phase's gap, in eV": {"r²SCAN+rVV10": -1.0, "r²SCAN": -1.01, "PBEsol": -0.92, "LDA": -0.96, "HSE06": -0.99, "methods_agree_on_the_sign": "yes"}, "the wurtzite phase's last filled and first empty levels, in eV": {"HSE06": [0.89, -0.1]}}, "phases": {"wurtzite": {"search": "PET-MAD relaxed 299 starts, of which 279 kept this phase, and r²SCAN+rVV10 refined 6.", "r²SCAN+rVV10": {"a_A": 3.104, "c_A": 4.962, "c_over_a": 1.599, "mean_u": 0.3824, "least_and_most_buckling_of_a_column_A": [0.43, 0.61], "volume_per_cation_site_A3": 20.7, "by_element": {"Al": {"coordination": 4.0, "bond_A": 1.882, "bader_charge_e": 2.5}, "N": {"coordination": 4.0, "bond_A": 1.886, "bader_charge_e": -2.5}, "O": {"coordination": 3.0, "bond_A": 1.818, "bader_charge_e": -1.75}}}, "r²SCAN": {"a_A": 3.108, "c_A": 4.969}, "PBEsol": {"a_A": 3.114, "c_A": 4.972}, "LDA": {"a_A": 3.089, "c_A": 4.934}, "gap_eV": {"r²SCAN+rVV10": 3.89, "r²SCAN": 3.89, "PBEsol": 3.19, "LDA": 3.46, "HSE06": 4.64}, "lowest_sites_found": [{"what": "cation vacancy", "bonded_sites": ["N", "O", "O", "O"]}, {"what": "O", "bonded_sites": ["Al", "Al", "Al", "vacancy"], "nearest_vacancy_A": 1.9}, {"what": "O", "bonded_sites": ["Al", "Al", "Al", "vacancy"], "nearest_vacancy_A": 1.9}, {"what": "O", "bonded_sites": ["Al", "Al", "Al", "vacancy"], "nearest_vacancy_A": 1.9}]}, "layered hexagonal (held flat)": {"r²SCAN+rVV10": {"a_A": 3.289, "c_A": 4.121, "c_over_a": 1.253, "mean_u": 0.5, "least_and_most_buckling_of_a_column_A": [0.0, 0.0], "volume_per_cation_site_A3": 19.31, "by_element": {"Al": {"coordination": 4.7, "bond_A": 1.939, "bader_charge_e": 2.53}, "N": {"coordination": 4.7, "bond_A": 1.942, "bader_charge_e": -2.53}, "O": {"coordination": 3.5, "bond_A": 1.896, "bader_charge_e": -1.77}}}, "r²SCAN": {"a_A": 3.292, "c_A": 4.128}, "PBEsol": {"a_A": 3.301, "c_A": 4.131}, "LDA": {"a_A": 3.276, "c_A": 4.09}, "gap_eV": {"r²SCAN+rVV10": 4.02, "r²SCAN": 4.04, "PBEsol": 3.32, "LDA": 3.59, "HSE06": 4.77}, "last_filled_and_first_empty_levels'_shifts_from_the_wurtzite_phase_eV": {"HSE06": [0.21, 0.35]}}, "rock salt": {"search": "PET-MAD relaxed 251 starts, of which 251 kept this phase, and r²SCAN+rVV10 refined 9.", "r²SCAN+rVV10": {"a_A": 4.03, "volume_per_cation_site_A3": 16.37, "by_element": {"Al": {"coordination": 6.0, "bond_A": 2.011, "bader_charge_e": 2.55}, "N": {"coordination": 5.9, "bond_A": 2.012, "bader_charge_e": -2.54}, "O": {"coordination": 4.9, "bond_A": 2.002, "bader_charge_e": -1.78}}}, "r²SCAN": {"a_A": 4.035}, "PBEsol": {"a_A": 4.042}, "LDA": {"a_A": 4.007}, "gap_eV": {"r²SCAN+rVV10": 5.46, "r²SCAN": 5.45, "PBEsol": 4.46, "LDA": 4.61, "HSE06": 6.06}, "last_filled_and_first_empty_levels'_shifts_from_the_wurtzite_phase_eV": {"HSE06": [-0.07, 1.35]}, "lowest_sites_found": [{"what": "cation vacancy", "bonded_sites": ["N", "N", "N", "O", "O", "O"]}, {"what": "O", "bonded_sites": ["Al", "Al", "Al", "Al", "Al", "vacancy"], "nearest_vacancy_A": 2.0}, {"what": "O", "bonded_sites": ["Al", "Al", "Al", "Al", "Al", "vacancy"], "nearest_vacancy_A": 2.0}, {"what": "O", "bonded_sites": ["Al", "Al", "Al", "Al", "Al", "vacancy"], "nearest_vacancy_A": 2.0}]}, "zinc blende": {"search": "PET-MAD relaxed 251 starts, of which 251 kept this phase, and r²SCAN+rVV10 refined 2.", "r²SCAN+rVV10": {"a_A": 4.361, "volume_per_cation_site_A3": 20.74, "by_element": {"Al": {"coordination": 4.0, "bond_A": 1.884, "bader_charge_e": 2.5}, "N": {"coordination": 4.0, "bond_A": 1.887, "bader_charge_e": -2.49}, "O": {"coordination": 3.0, "bond_A": 1.819, "bader_charge_e": -1.75}}}, "r²SCAN": {"a_A": 4.367}, "PBEsol": {"a_A": 4.373}, "LDA": {"a_A": 4.339}, "gap_eV": {"r²SCAN+rVV10": 2.81, "r²SCAN": 2.84, "PBEsol": 2.18, "LDA": 2.22, "HSE06": 3.47}, "last_filled_and_first_empty_levels'_shifts_from_the_wurtzite_phase_eV": {"HSE06": [0.09, -1.08]}, "lowest_sites_found": [{"what": "cation vacancy", "bonded_sites": ["N", "O", "O", "O"]}, {"what": "O", "bonded_sites": ["Al", "Al", "Al", "vacancy"], "nearest_vacancy_A": 1.9}, {"what": "O", "bonded_sites": ["Al", "Al", "Al", "vacancy"], "nearest_vacancy_A": 1.9}, {"what": "O", "bonded_sites": ["Al", "Al", "Al", "vacancy"], "nearest_vacancy_A": 1.9}]}}, "r²SCAN+rVV10_structure_of_the_wurtzite_phase": {"cell_A": [[9.312, 0.0, 0.0], [0.0, 10.752, 0.0], [0.0, 0.0, 9.923]], "fractional_positions": {"Al": "0.0000 0.0002 0.9997; 0.1668 0.2497 0.0000; 0.0000 0.1664 0.2499; 0.1664 0.4168 0.2497; 0.0000 0.0000 0.5011; 0.1663 0.2503 0.5005; 0.0000 0.1669 0.7504; 0.1659 0.4171 0.7507; 0.0000 0.5008 0.0000; 0.1682 0.7509 0.9992; 0.0000 0.6672 0.2493; 0.1664 0.9169 0.2506; 0.0000 0.5003 0.4998; 0.1667 0.7501 0.4995; 0.0000 0.6685 0.7499; 0.1668 0.9177 0.7508; 0.3373 0.9980 0.0011; 0.5000 0.2480 0.9994; 0.3329 0.1669 0.2508; 0.5000 0.4165 0.2496; 0.3326 0.0005 0.4987; 0.5000 0.2499 0.4995; 0.3320 0.1667 0.7505; 0.5000 0.4146 0.7501; 0.3339 0.4999 0.9997; 0.5000 0.7539 0.0008; 0.3333 0.6661 0.2506; 0.5000 0.9166 0.2460; 0.3331 0.4995 0.5004; 0.5000 0.7490 0.4987; 0.3339 0.6651 0.7503; 0.6627 0.9980 0.0011; 0.8332 0.2497 0.0000; 0.6671 0.1669 0.2508; 0.8336 0.4168 0.2497; 0.6674 0.0004 0.4987; 0.8337 0.2503 0.5005; 0.6680 0.1667 0.7505; 0.8341 0.4171 0.7507; 0.6661 0.4999 0.9997; 0.8318 0.7509 0.9992; 0.6666 0.6661 0.2506; 0.8336 0.9169 0.2505; 0.6669 0.4995 0.5004; 0.8333 0.7501 0.4995; 0.6661 0.6652 0.7503; 0.8332 0.9177 0.7508", "N": "0.0000 0.9997 0.1909; 0.1665 0.2502 0.1912; 0.0000 0.1664 0.4413; 0.1664 0.4168 0.4409; 0.0000 0.9996 0.6920; 0.1660 0.2510 0.6915; 0.0000 0.1669 0.9412; 0.1665 0.4169 0.9415; 0.0000 0.5006 0.1911; 0.1671 0.7501 0.1907; 0.0000 0.6671 0.4412; 0.1664 0.9164 0.4420; 0.0000 0.5019 0.6911; 0.1700 0.7518 0.6908; 0.0000 0.6680 0.9405; 0.1676 0.9178 0.9399; 0.3311 0.0012 0.1950; 0.5000 0.2496 0.1909; 0.3333 0.1672 0.4421; 0.5000 0.4165 0.4412; 0.5000 0.2459 0.6906; 0.3326 0.1654 0.9397; 0.5000 0.4152 0.9408; 0.3332 0.4997 0.1909; 0.5000 0.7475 0.1949; 0.3328 0.6663 0.4421; 0.5000 0.9165 0.4459; 0.3331 0.4984 0.6914; 0.3348 0.6665 0.9396; 0.5000 0.9166 0.9585; 0.6689 0.0012 0.1950; 0.8335 0.2503 0.1912; 0.6667 0.1672 0.4421; 0.8336 0.4168 0.4409; 0.8340 0.2511 0.6915; 0.6675 0.1655 0.9398; 0.8335 0.4169 0.9415; 0.6668 0.4997 0.1909; 0.8329 0.7501 0.1906; 0.6672 0.6663 0.4421; 0.8336 0.9164 0.4420; 0.6669 0.4984 0.6914; 0.8300 0.7518 0.6907; 0.6652 0.6665 0.9396; 0.8324 0.9178 0.9399", "O": "0.3104 0.0117 0.6812; 0.5000 0.7261 0.6811; 0.6896 0.0117 0.6812"}}, "run_times": ["one phase's search with PET-MAD, and its r²SCAN+rVV10 relaxations in our DFT code, 6 runs (95 atoms): 491 to 1,336 s each on 8 vCPUs (AMD EPYC).", "one route's r²SCAN+rVV10 relaxations and elastic bands in our DFT code, with starts and steps from PET-MAD (95 atoms): 565 s on 8 vCPUs (AMD EPYC).", "r²SCAN+rVV10 single points in our DFT code, with a search for lower electronic states and Bader charges (95 atoms): 209 s on 16 vCPUs (AMD EPYC).", "the phases, bands and saddle relaxed again in r²SCAN, in our DFT code, with steps from PET-MAD (95 atoms): 307 s on 8 vCPUs (AMD EPYC).", "r²SCAN single points in our DFT code, with a search for lower electronic states (95 atoms): 69 s on 16 vCPUs (AMD EPYC).", "the phases, bands and saddle relaxed again in PBEsol, in our DFT code, with steps from PET-MAD (95 atoms): 313 s on 8 vCPUs (AMD EPYC).", "PBEsol single points in our DFT code, with a search for lower electronic states (95 atoms): 36 s on 16 vCPUs (AMD EPYC).", "the phases, bands and saddle relaxed again in LDA, in our DFT code, with steps from PET-MAD (95 atoms): 262 s on 8 vCPUs (AMD EPYC).", "LDA single points in our DFT code, with a search for lower electronic states (95 atoms): 33 s on 16 vCPUs (AMD EPYC).", "HSE06 single points in our DFT code, with a search for lower electronic states (95 atoms): 26 s on one H200."]}